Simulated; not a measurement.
{"formula": "Li2Ti3O7", "space_group": "P2_1/m", "property": "phonon spectrum", "method": {"name": "harmonic phonons by finite displacements in r²SCAN", "program": "The DFT code for the forces and phonopy 4.13 for the interpolation, with our own scripts for the force constants and sums", "known_error": "In our tests of r²SCAN on insulators without moments, the highest optical frequency at Γ, without any longitudinal shift, was typically 1.3% from the measured one (91 crystals) and the entropy at 298 K 1.2% (62), with nine in ten within about 6 and 4%, but one soft polar mode was 30% too low."}, "notes": ["The force constants are from frozen waves at 8 distinct wavevectors, on a superlattice that is at least 7 Å across.", "The LO–TO splitting is from Born charges and ε∞ found by perturbation theory with r²SCAN.", "The optical frequencies at Γ are without the shift of the longitudinal modes.", "The sums over the modes are given whether or not the crystal survives to each temperature, and leave out anharmonicity and thermal expansion.", "An instability between the calculated wavevectors could be missed, as could a weak one to a uniform strain.", "The Debye temperature is that of a Debye spectrum with the same mean frequency, and can lie far from the usual one, which rests on the sound waves.", "The dispersion's lines are in the reciprocal axes of the conventional cell, and run from Γ up to the wave that doubles the primitive cell. A point with * is interpolated, which is least sure for the lowest branches, and can make a real mode imaginary. At ζ = 0 the longitudinal modes have their shift for that direction. On a superlattice under 10 Å across, a low mode with * can be off by half or more, as one was in our test of HfVGe. Here the interpolation may well make the lowest modes too soft.", "Wavevectors q are in the reciprocal axes of the conventional cell.", "The remaining notes are on the crystal's structure and ground state.", "In a wide-gap oxide of Ti, V, Nb, Ta, Mo or W, the gap in r²SCAN is typically 0 to 15% below the measured edge of absorption, by our tests."], "caution": "Some of these results are doubtful; see the notes after them.", "values": {"has_imaginary_modes": false, "highest_frequency_cm-1": 967, "optical_frequencies_at_gamma_cm-1": [116, 128, 145, 147, 154, 181, 182, 194, 196, 206, 214, 222, 222, 226, 241, 241, 247, 254, 270, 273, 277, 282, 283, 284, 289, 299, 306, 308, 311, 324, 329, 336, 342, 347, 352, 365, 379, 380, 385, 420, 421, 421, 429, 430, 435, 447, 450, 455, 459, 465, 477, 490, 496, 515, 529, 539, 576, 592, 600, 636, 649, 661, 665, 745, 765, 766, 806, 871, 908], "highest_longitudinal_frequency_at_gamma_cm-1": 967, "frequencies_at_zone_boundary_cm-1": {"q = (1/2, 0, 0)": [61, 74, 91, 103, 107, 144, 151, 155, 176, 176, 185, 196, 202, 219, 221, 226, 231, 240, 244, 246, 249, 257, 269, 274, 285, 285, 286, 286, 296, 302, 309, 313, 324, 324, 327, 342, 346, 352, 373, 375, 396, 398, 408, 420, 421, 434, 435, 443, 458, 459, 460, 477, 479, 489, 496, 500, 515, 538, 549, 578, 592, 611, 636, 658, 665, 670, 755, 758, 823, 847, 889, 915], "q = (0, 0, 1/2)": [66, 74, 76, 87, 133, 149, 157, 159, 163, 183, 189, 204, 215, 215, 218, 229, 231, 235, 236, 248, 260, 262, 266, 266, 276, 280, 291, 297, 307, 308, 317, 318, 321, 331, 348, 349, 350, 359, 378, 380, 391, 401, 420, 426, 435, 435, 440, 440, 448, 458, 459, 476, 477, 482, 495, 505, 516, 536, 564, 590, 591, 602, 638, 645, 665, 711, 756, 793, 805, 813, 866, 965], "q = (1/2, 0, 1/2)": [69, 87, 105, 108, 121, 123, 153, 167, 184, 186, 188, 190, 193, 215, 222, 231, 232, 233, 238, 246, 259, 260, 263, 269, 276, 282, 292, 293, 297, 302, 313, 313, 320, 329, 338, 343, 348, 360, 378, 383, 398, 400, 413, 420, 430, 432, 435, 438, 458, 459, 465, 476, 477, 491, 503, 516, 530, 535, 557, 558, 590, 603, 638, 642, 661, 665, 759, 799, 818, 849, 864, 931], "q = (1/2, 1/2, 0)": [126, 126, 139, 139, 166, 166, 173, 173, 200, 200, 216, 216, 232, 232, 240, 240, 261, 261, 266, 266, 286, 286, 306, 306, 314, 314, 324, 324, 339, 339, 348, 348, 367, 367, 373, 373, 390, 390, 401, 401, 406, 406, 412, 412, 429, 429, 441, 441, 452, 452, 468, 468, 477, 477, 496, 496, 515, 515, 608, 608, 640, 640, 701, 701, 745, 745, 784, 784, 798, 798, 866, 866], "q = (0, 1/2, 0)": [127, 127, 154, 154, 171, 171, 180, 180, 190, 190, 219, 219, 224, 224, 249, 249, 255, 255, 272, 272, 276, 276, 306, 306, 309, 309, 320, 320, 332, 332, 356, 356, 364, 364, 378, 378, 382, 382, 396, 396, 405, 405, 419, 419, 432, 432, 446, 446, 448, 448, 466, 466, 493, 493, 498, 498, 510, 510, 604, 604, 640, 640, 701, 701, 744, 744, 783, 783, 795, 795, 866, 866], "q = (1/2, 1/2, 1/2)": [135, 135, 144, 144, 167, 167, 177, 177, 195, 195, 218, 218, 227, 227, 238, 238, 250, 250, 281, 281, 284, 284, 302, 302, 315, 315, 322, 322, 333, 333, 345, 345, 360, 360, 387, 387, 394, 394, 402, 402, 407, 407, 420, 420, 432, 432, 443, 443, 453, 453, 467, 467, 479, 479, 489, 489, 511, 511, 609, 609, 637, 637, 698, 698, 745, 745, 786, 786, 807, 807, 860, 860], "q = (0, 1/2, 1/2)": [137, 137, 160, 160, 174, 174, 184, 184, 189, 189, 204, 204, 226, 226, 250, 250, 250, 250, 272, 272, 278, 278, 294, 294, 316, 316, 325, 325, 330, 330, 346, 346, 367, 367, 384, 384, 393, 393, 402, 402, 409, 409, 419, 419, 430, 430, 438, 438, 458, 458, 460, 460, 487, 487, 500, 500, 512, 512, 604, 604, 638, 638, 698, 698, 745, 745, 783, 783, 806, 806, 860, 860]}, "dispersion_cm-1": {"(ζ, 0, 0)": {"ζ = 0": [0, 0, 0, 116, 128, 147, 148, 154, 181, 182, 194, 196, 207, 214, 222, 223, 226, 241, 241, 247, 254, 270, 273, 277, 283, 283, 284, 289, 299, 308, 308, 315, 324, 330, 336, 342, 352, 353, 365, 379, 385, 394, 420, 421, 429, 430, 435, 435, 447, 455, 459, 465, 477, 479, 496, 504, 515, 529, 576, 588, 592, 600, 636, 661, 665, 682, 746, 765, 806, 858, 871, 927], "ζ = 1/4*": [39, 44, 59, 115, 120, 142, 151, 152, 179, 182, 188, 197, 207, 215, 220, 222, 228, 242, 244, 245, 255, 263, 270, 275, 283, 285, 287, 291, 294, 303, 308, 313, 320, 326, 337, 342, 350, 352, 371, 375, 388, 399, 410, 420, 425, 435, 437, 441, 449, 457, 459, 469, 477, 487, 495, 508, 515, 526, 563, 585, 592, 607, 636, 659, 665, 675, 749, 763, 813, 853, 880, 922], "ζ = 1/2": [61, 74, 91, 103, 107, 144, 151, 155, 176, 176, 185, 196, 202, 219, 221, 226, 231, 240, 244, 246, 249, 257, 269, 274, 285, 285, 286, 286, 296, 302, 309, 313, 324, 324, 327, 342, 346, 352, 373, 375, 396, 398, 408, 420, 421, 434, 435, 443, 458, 459, 460, 477, 479, 489, 496, 500, 515, 538, 549, 578, 592, 611, 636, 658, 665, 670, 755, 758, 823, 847, 889, 915]}, "(0, ζ, 0)": {"ζ = 0": [0, 0, 0, 116, 128, 145, 149, 154, 182, 183, 194, 196, 206, 214, 222, 222, 226, 241, 241, 247, 254, 271, 273, 277, 282, 283, 289, 299, 305, 307, 311, 321, 324, 329, 336, 342, 347, 352, 365, 379, 380, 385, 421, 421, 423, 429, 430, 435, 447, 450, 455, 465, 477, 490, 496, 514, 529, 539, 576, 592, 600, 636, 649, 661, 665, 745, 765, 766, 806, 839, 871, 908], "ζ = 1/4*": [82, 89, 124, 132, 147, 175, 179, 180, 194, 206, 207, 215, 218, 226, 237, 238, 243, 252, 255, 262, 264, 270, 291, 295, 304, 304, 306, 309, 325, 333, 334, 345, 348, 355, 364, 364, 372, 374, 384, 385, 394, 396, 407, 408, 417, 417, 432, 434, 442, 444, 456, 457, 461, 475, 508, 512, 526, 528, 580, 601, 612, 624, 682, 699, 716, 758, 766, 767, 779, 829, 871, 891], "ζ = 1/2": [127, 127, 154, 154, 171, 171, 180, 180, 190, 190, 219, 219, 224, 224, 249, 249, 255, 255, 272, 272, 276, 276, 306, 306, 309, 309, 320, 320, 332, 332, 356, 356, 364, 364, 378, 378, 382, 382, 396, 396, 405, 405, 419, 419, 432, 432, 446, 446, 448, 448, 466, 466, 493, 493, 498, 498, 510, 510, 604, 604, 640, 640, 701, 701, 744, 744, 783, 783, 795, 795, 866, 866]}, "(0, 0, ζ)": {"ζ = 0": [0, 0, 0, 116, 128, 147, 147, 154, 181, 182, 194, 196, 207, 214, 222, 226, 241, 241, 245, 247, 263, 270, 273, 277, 283, 284, 289, 299, 304, 308, 310, 319, 324, 336, 339, 347, 352, 365, 367, 379, 385, 406, 420, 421, 428, 430, 435, 447, 450, 455, 459, 463, 477, 490, 496, 515, 529, 538, 550, 576, 592, 609, 636, 661, 665, 712, 757, 765, 806, 824, 871, 966], "ζ = 1/4*": [38, 41, 58, 112, 119, 143, 154, 164, 168, 190, 196, 199, 209, 215, 216, 224, 239, 239, 243, 244, 262, 267, 268, 275, 277, 281, 290, 296, 303, 312, 316, 321, 323, 326, 343, 351, 352, 360, 373, 381, 388, 403, 420, 425, 432, 432, 435, 446, 449, 458, 459, 466, 477, 487, 495, 515, 517, 537, 560, 579, 591, 607, 637, 653, 665, 711, 756, 779, 805, 820, 869, 966], "ζ = 1/2": [66, 74, 76, 87, 133, 149, 157, 159, 163, 183, 189, 204, 215, 215, 218, 229, 231, 235, 236, 248, 260, 262, 266, 266, 276, 280, 291, 297, 307, 308, 317, 318, 321, 331, 348, 349, 350, 359, 378, 380, 391, 401, 420, 426, 435, 435, 440, 440, 448, 458, 459, 476, 477, 482, 495, 505, 516, 536, 564, 590, 591, 602, 638, 645, 665, 711, 756, 793, 805, 813, 866, 965]}}, "density_of_states": {"bin_width_cm-1": 50, "percent_of_modes": [0, 2, 5, 7, 11, 11, 12, 10, 12, 7, 4, 2, 4, 3, 2, 4, 2, 2, 1, 0]}, "mean_frequency_cm-1": 399, "mean_frequency_by_element_cm-1": {"Li": 362, "Ti": 327, "O": 440}, "debye_temperature_of_the_mean_frequency_K": 765, "widest_gap_cm-1": 0, "zero_point_energy_meV_per_atom": 74.2, "vibrational_free_energy_meV_per_atom": {"50 K": 74, "100 K": 73, "200 K": 67, "298 K": 54, "600 K": -20, "1000 K": -173}, "vibrational_entropy_J_per_K_mol_atoms": {"50 K": 0.5, "100 K": 2.7, "200 K": 9.4, "298 K": 15.8, "600 K": 30.4, "1000 K": 42.5}, "isochoric_heat_capacity_J_per_K_mol_atoms": {"50 K": 1.3, "100 K": 5.7, "200 K": 13.9, "298 K": 18.2, "600 K": 22.8, "1000 K": 24.1}, "isochoric_specific_heat_at_298_K_J_per_g_K": 0.812, "mean_on_site_force_constant_N_per_m": {"Li": 59, "Ti": 405, "O": 222}, "rms_displacement_along_one_axis_at_298_K_Å": null, "rms_displacement_along_one_axis_at_0_K_Å": null, "rms_displacement_by_axis_at_298_K_Å": null}, "structure": {"cell": {"a": 7.535, "b": 3.727, "c": 9.363, "beta": 97.35}, "sites": [["Li", "2e", 0.0741, 0.25, 0.0939], ["Li", "2e", 0.9004, 0.25, 0.6751], ["Ti", "2e", 0.2345, 0.25, 0.8416], ["Ti", "2e", 0.3348, 0.25, 0.5322], ["Ti", "2e", 0.4473, 0.25, 0.2211], ["O", "2e", 0.0093, 0.25, 0.8756], ["O", "2e", 0.1465, 0.25, 0.6291], ["O", "2e", 0.2432, 0.25, 0.3366], ["O", "2e", 0.3207, 0.25, 0.051], ["O", "2e", 0.4929, 0.25, 0.7425], ["O", "2e", 0.5944, 0.25, 0.4513], ["O", "2e", 0.6957, 0.25, 0.1641]], "relaxed_in": "r²SCAN", "starting_structure": "a calculated one from the Materials Project"}, "ground_state": {"method": "r²SCAN", "program": "dft", "energy_above_hull_meV_per_atom": 20, "magnetic_order": "none"}, "notes_on_the_results": {"notes": ["No mode is imaginary at the wavevectors that were calculated. Between them the interpolation dips to 9i cm⁻¹ in a few modes, which is probably its own error. Calculated directly at q = (1/8, 0, 1/8), where it gave 8i, the lowest mode is 29 cm⁻¹.", "The zone's boundary is listed only where a wave doubles the cell. The softest mode there has 60% of its kinetic energy on Ti and 39% on O, and moves the atoms mostly along b.", "The spectrum has no gap wider than 6 cm⁻¹.", "The displacements are unsettled and may be far off, and the sums at 50 to 200 K are less sure than the rest, since they rest on the longest waves, which the interpolation makes too soft.", "The remaining notes are on the crystal's structure and ground state.", "Learned potentials relaxed some other structures of this formula and put them higher, and DFT didn't calculate them, so one may still be lower."]}, "run_times": {"this_property": ["r²SCAN single point, 50 runs (24 atoms): from 21 s to 30 s (both of those: 48 k-points) on 4 vCPUs (AMD EPYC), summing to 23 min.", "r²SCAN single point, 168 runs: from 12 s (48 atoms, 24 k-points) to 2.8 min (192 atoms, 10 k-points) on 16 vCPUs (AMD EPYC), summing to 87 min.", "r²SCAN DFPT permittivity and Born charges with their ground state (24 atoms, 36 k-points, further k-points of its own for the field's response): 15 s on 16 vCPUs (AMD EPYC).", "phonopy, phonon spectrum and thermal properties from given force constants (24 atoms): 10 s on 4 vCPUs (AMD EPYC).", "phonopy, phonon density of states from given force constants (24 atoms): 4 s on 4 vCPUs (AMD EPYC).", "phonopy, phonon dispersion from given force constants (24 atoms): 2 s on 4 vCPUs (AMD EPYC).", "Together these used 25 vCPU-hours."]}}